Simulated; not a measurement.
{"subject": "SiGe with Ga on 0.926% of the Si sites (2.2×10²⁰ cm⁻³)", "series": ["Dopants on 0.926% of the Si sites of SiGe (2.2×10²⁰ cm⁻³)", "Ga on Si in SiGe"], "host": {"name": "SiGe", "space_group": "F-43m", "conventional_vectors_ang": {"a": [5.547, 0.0, 0.0], "b": [0.0, 5.547, 0.0], "c": [0.0, 0.0, 5.547]}, "about": "Its lattice was relaxed beforehand in our DFT code, with r²SCAN. It's an ordered model of an alloy whose real crystals are usually disordered.", "conduction_edge_at": "0.83 of the way from Γ to X", "valence_edge_at": "Γ"}, "cell": {"about": "One neutral dopant in a periodic cell with the undoped lattice, so the dopants form an ordered array, all of them substitutional, with no pairs, clusters or compensating defects. It doesn't show whether so much can be dissolved, or how much of it would be active in a real sample. In particular, one neutral dopant can't form a negative DX centre by taking another's electron.", "formula": "Ge108Si107Ga", "nearest_dopants_apart_ang": 16.6, "vectors_ang": [[16.64, 0.0, 0.0], [0.0, 16.64, 0.0], [0.0, 0.0, 16.64]]}, "structure": {"method": "r²SCAN in VASP 6.6.1 (our patched build), on a k-mesh of 3×3×3, through Γ, with our own optimiser. PBEsol first relaxed 6 starts with no symmetry in a cell of 64 atoms: the dopant on its site, with its neighbours moved out or in, with a bond broken in either of two ways, and shaken. r²SCAN then relaxed the lowest few there, each with the symmetry that it nearly had, and the best once more with no symmetry and a bond stretched. The lowest, and up to three others that might be lower at this concentration, were then relaxed in this cell. A form with less symmetry is taken only if it's lower by about 0.03 eV. In r²SCAN, a dopant whose valence differs from the replaced atom's began with a moment, and unless one is given lost it, or was lower without it. A hybrid's own relaxation, which wasn't run, might trap a carrier that this leaves free.", "site": "Si site, beside 4 Ge", "point_group": "-43m", "keeps_the_site's_symmetry": true, "dopant's_move_ang": 0.0, "bonds_ang": ["Ge 2.417", "Ge 2.417", "Ge 2.417", "Ge 2.417"], "the_replaced_atom's_bonds_ang": ["Ge 2.402", "Ge 2.402", "Ge 2.402", "Ge 2.402"], "atoms_near_the_dopant_ang": ["Ga 0.000 0.000 0.000", "Ge -1.395 -1.395 -1.395", "Ge -1.395 1.395 1.395", "Ge 1.395 -1.395 1.395", "Ge 1.395 1.395 -1.395", "Si -0.018 2.776 2.776", "Si 0.018 2.776 -2.776", "Si 0.018 -2.776 2.776", "Si -0.018 -2.776 -2.776", "Si 2.776 -0.018 2.776", "Si 2.776 0.019 -2.776", "Si 2.776 2.776 -0.018", "Si 2.776 -2.776 0.019", "Si -2.776 0.019 2.776", "Si -2.776 -0.018 -2.776", "Si -2.776 2.776 0.019", "Si -2.776 -2.776 -0.018"]}, "lattice_strain": {"method": "r²SCAN in VASP 6.6.1 (our patched build): the doped cell's stress, less the undoped cell's and corrected for the plane waves' cutoff and the forces left on its atoms, over the host's stiffness. This is the strain that would free the cell, to first order, averaged over the dopant's orientations. It includes the free carriers' own effect. The bands below are at the undoped lattice, and the gap's further change is the undoped host's under this strain, in r²SCAN.", "known_error": "Against measured lattices, for 17 dopants in Si, Ge, diamond, GaAs, GaSb and two oxides, the median error in the strain over the dopants' density was 0.25 Å³, or 9%, with every sign right, which passed our check. In those oxides, Nb's in SrTiO₃ was 1% too large, and Sn's in In₂O₃ 37% too small. It has no layered host.", "mean_linear_strain_percent": 0.019, "linear_strain_over_the_dopants'_density_ang3": 0.86, "gap's_further_change_eV": 0.001}, "bands": {"method": "Each method is a self-consistent run in VASP 6.6.1 (our patched build) on the structure above, with a Gaussian smearing of 0.08 eV and no spin–orbit coupling. Our own script unfolds its orbitals by projecting them on the host's Bloch states. A doped cell's band edge is where most of the weight of the host's edge state has gone, so the dopant's own states may lie in the gap beyond it. Where the dopant splits degenerate states, an edge or valley is the mean of those that fold onto one k-point of the cell. Changes are from the same cell with no dopant, and an edge's own shift is against the mean potential at the cores of the host's atoms beyond the dopant's neighbours. A share on an atom is that of the weight within all the atoms' spheres. Carriers count as free where over half of their orbital (or 35%, if that gives a whole number of them) lies on the host's few states nearest the edge, or nearly all on its nearest dozen, and the edge itself holds some. Two filled orbitals that share one such state evenly count as one. The plane waves reach 430 eV, with the PAW files Ga_d_GW, Ge_GW and Si_GW. The undoped host's Fermi surface for that many carriers comes from fine k-meshes of its primitive cell, in the same method, at 0 K, and gives the rigid bands' values. The unfolded band's shift and slope at 4 pairs of k-points then give the values with the dopant, and those with the same carriers in a uniform background in its place. Those points lie away from the array's Bragg planes, on HSE06's surface for the nearest of 0.5, 1, 2 or 3 carriers in the cell. An ordered array also slows an orbital just by mixing in the host's states that it folds nearby, as a random alloy wouldn't. So the slope is divided by that which the same mixture of up to 14 of the nearest would have in the rigid bands. The Fermi level and the edges keep the array's repulsion between those states, except among nearly level ones, whose mean is taken. The optical mass is ne²/ε₀ωp², with ωp unscreened, so a measured plasma edge lies lower by about √ε∞. It has no enhancement by phonons. None of these functionals has the carriers' dynamical screening, which narrows a real doped crystal's gap, and only the hybrid has part of their exchange. The array folds host states near the valence edge onto each other, and the dopant's self-consistent potential mixes them. The scattering potential is the root-mean-square matrix element between those that first become nearly level, about 0.14 eV from the edge and 0.38 Å⁻¹ apart, times the cell's volume. Where a second band is nearly level at the same wavevector, the mean includes the element with it too, which may be zero by symmetry. In the Born approximation the rate of scattering between them goes as its square. It isn't a mobility, and says nothing of scattering between other states. It's left out where the dopant mixes them strongly with further levels.", "known_error": "The masses missed our check against measured plasma energies: for 10 pairs of host and dopant, HSE06's median error was 32%, and the meta-GGAs' 19 to 34%. In HSE06, Mo in In₂O₃ got no mass, and counts as a miss. P in Ge was within 1%, Sn in In₂O₃ about 10% too light, C in GaAs 45% too heavy, and Nb in SrTiO₃ 65% too light. Two labs' masses for Al in ZnO themselves differ by a factor of 1.8. The rise of the absorption edge, or of the Fermi level over the valence edge, missed our check: for 10 donors in oxides and GaN, HSE06's was always above the measured one, by a median of 0.24 eV, or 82%, and the meta-GGAs' by 0.23 to 0.29 eV. It had the right order in 39 of the 41 pairs of one lab's samples that differ by over 0.05 eV. The gap's narrowing by carriers missed our check: for Si in β-Ga₂O₃ and Zn in GaAs, HSE06 gave only about 12% of that inferred from measurements, and the meta-GGAs about 5%. In our tests on F in ZnO and Al in Si, a cutoff of 620 eV with finer grids moved the meta-GGAs' change of gap, Fermi level and mass by at most 1%. For Al in 54 atoms of Si, a finer k-mesh moved HSE06's by 3%, 1% and under 1%. The array's shape matters. For 147 dopants in two shapes of cell, scaled to one concentration, r²SCAN's change of gap differed by a median of 0.012 eV (28% of it), and for one in ten by over 0.04 eV, or more than its own size. Between two shapes of cell, for 120 donors and acceptors in r²SCAN, the dopant's effect on the Fermi level differed by a median of 0.006 eV (2% of its depth), and for one in ten by over 0.04 eV (9%). Its effect on the mass differed by under 4% of the mass for nine in ten.", "r²SCAN, a meta-GGA": {"k_mesh": "3×3×3, through Γ", "spin": "It was run without spin.", "outcome": "Each dopant gives 1 free hole to the host's valence band, or 2.2×10²⁰ cm⁻³.", "undoped_gap_eV": 0.774, "gap_change_eV": -0.025, "conduction_edge": {"shift_eV": 0.017, "weight_kept_percent": 99, "on_the_dopant_percent": 0.3}, "valence_edge": {"shift_eV": 0.042, "weight_kept_percent": 97, "on_the_dopant_percent": 1.4}, "next_valleys": [{"band": "conduction", "at": "L", "from_the_edge_when_undoped_eV": 0.421, "change_eV": 0.0}], "free_holes": {"with_the_dopant": {"fermi_level_below_the_valence_edge_eV": 0.132, "fermi_level_below_the_conduction_edge_eV": 0.881, "optical_mass_in_electron_masses": 0.283, "unscreened_plasma_energy_eV": 1.03}, "undoped_in_a_uniform_background": {"gap_change_eV": 0.005, "fermi_level_below_the_valence_edge_eV": 0.137, "optical_mass_in_electron_masses": 0.28, "unscreened_plasma_energy_eV": 1.03}, "undoped_with_rigid_bands": {"fermi_level_below_the_valence_edge_eV": 0.137, "optical_mass_in_electron_masses": 0.28, "unscreened_plasma_energy_eV": 1.03, "states_at_the_fermi_level_per_eV_cm3": 2.5e+21}, "rigid_bands'_change_with_spin_orbit_coupling": {"fermi_level's_depth_eV": 0.051, "optical_mass_percent": 19}}, "band_at_the_fermi_surface": {"slope_over_the_undoped_band's": 0.99, "at_each_pair_of_k_points": [0.99, 0.99, 0.99, 0.99], "with_only_the_seven_nearest_put_down_to_the_array": 0.98, "with_the_array's_own_slowing": 0.97, "weight_kept_percent": 94, "on_the_dopant_percent": 1.7, "mostly_in_its_shell": "p", "on_the_replaced_atom_when_undoped_percent": 0.4}, "scattering_potential_for_holes_eV_ang3": 95.0}, "TASK, a meta-GGA made for band gaps": {"k_mesh": "3×3×3, through Γ", "spin": "It was run without spin.", "outcome": "Each dopant gives 1 free hole to the host's valence band, or 2.2×10²⁰ cm⁻³.", "undoped_gap_eV": 1.106, "gap_change_eV": -0.027, "conduction_edge": {"shift_eV": 0.018, "weight_kept_percent": 99, "on_the_dopant_percent": 0.3}, "valence_edge": {"shift_eV": 0.046, "weight_kept_percent": 97, "on_the_dopant_percent": 1.3}, "next_valleys": [{"band": "conduction", "at": "L", "from_the_edge_when_undoped_eV": 0.541, "change_eV": -0.002}], "free_holes": {"with_the_dopant": {"fermi_level_below_the_valence_edge_eV": 0.148, "fermi_level_below_the_conduction_edge_eV": 1.226, "optical_mass_in_electron_masses": 0.259, "unscreened_plasma_energy_eV": 1.07}, "undoped_in_a_uniform_background": {"gap_change_eV": 0.005, "fermi_level_below_the_valence_edge_eV": 0.153, "optical_mass_in_electron_masses": 0.256, "unscreened_plasma_energy_eV": 1.08}, "undoped_with_rigid_bands": {"fermi_level_below_the_valence_edge_eV": 0.153, "optical_mass_in_electron_masses": 0.256, "unscreened_plasma_energy_eV": 1.08, "states_at_the_fermi_level_per_eV_cm3": 2.2e+21}}, "band_at_the_fermi_surface": {"slope_over_the_undoped_band's": 0.99, "at_each_pair_of_k_points": [0.99, 0.99, 0.99, 0.99], "with_only_the_seven_nearest_put_down_to_the_array": 0.98, "with_the_array's_own_slowing": 0.97, "weight_kept_percent": 94, "on_the_dopant_percent": 1.7, "mostly_in_its_shell": "p", "on_the_replaced_atom_when_undoped_percent": 0.4}, "scattering_potential_for_holes_eV_ang3": 100.0}, "LAK, a meta-GGA made for gaps and bonding": {"k_mesh": "3×3×3, through Γ", "spin": "It was run without spin.", "outcome": "Each dopant gives 1 free hole to the host's valence band, or 2.2×10²⁰ cm⁻³.", "undoped_gap_eV": 1.112, "gap_change_eV": -0.032, "conduction_edge": {"shift_eV": 0.018, "weight_kept_percent": 99, "on_the_dopant_percent": 0.3}, "valence_edge": {"shift_eV": 0.049, "weight_kept_percent": 96, "on_the_dopant_percent": 1.7}, "next_valleys": [{"band": "conduction", "at": "L", "from_the_edge_when_undoped_eV": 0.451, "change_eV": 0.0}], "free_holes": {"with_the_dopant": {"fermi_level_below_the_valence_edge_eV": 0.128, "fermi_level_below_the_conduction_edge_eV": 1.208, "optical_mass_in_electron_masses": 0.301, "unscreened_plasma_energy_eV": 0.997}, "undoped_in_a_uniform_background": {"gap_change_eV": 0.004, "fermi_level_below_the_valence_edge_eV": 0.134, "optical_mass_in_electron_masses": 0.296, "unscreened_plasma_energy_eV": 1.01}, "undoped_with_rigid_bands": {"fermi_level_below_the_valence_edge_eV": 0.134, "optical_mass_in_electron_masses": 0.296, "unscreened_plasma_energy_eV": 1.01, "states_at_the_fermi_level_per_eV_cm3": 2.5e+21}}, "band_at_the_fermi_surface": {"slope_over_the_undoped_band's": 0.98, "at_each_pair_of_k_points": [0.99, 0.98, 0.98, 0.98], "with_only_the_seven_nearest_put_down_to_the_array": 0.97, "with_the_array's_own_slowing": 0.95, "weight_kept_percent": 92, "on_the_dopant_percent": 2.2, "mostly_in_its_shell": "p", "on_the_replaced_atom_when_undoped_percent": 0.4}, "scattering_potential_for_holes_eV_ang3": 110.0}, "no_result": {"HSE06": "It wasn't run in this cell."}, "agreement": "The methods agree on the number of free carriers. At the undoped lattice the gap narrows in r²SCAN, TASK and LAK. Against the rigid bands', the optical mass changes by no more than 8% in r²SCAN, TASK and LAK."}, "run_times": ["PBEsol relaxation of a doped cell in VASP, 6 runs (64 atoms): 180 to 321 s each on 8 vCPUs (AMD EPYC).", "r²SCAN relaxation of a doped cell in VASP (64 atoms): 563 s on 16 vCPUs (AMD EPYC).", "r²SCAN relaxation of a doped cell in VASP, 2 runs (64 to 216 atoms): 1,385 to 4,420 s each on 32 vCPUs (AMD EPYC).", "r²SCAN bands of the doped cell in VASP (216 atoms): 4,179 s on 32 vCPUs (AMD EPYC).", "r²SCAN bands of the undoped cell in VASP (216 atoms): 4,350 s on 32 vCPUs (AMD EPYC).", "r²SCAN bands of the undoped cell with carriers in a uniform background in VASP (216 atoms): 5,302 s on 32 vCPUs (AMD EPYC).", "TASK bands of the doped cell in VASP (216 atoms): 6,265 s on 32 vCPUs (AMD EPYC).", "TASK bands of the undoped cell in VASP (216 atoms): 3,638 s on 32 vCPUs (AMD EPYC).", "TASK bands of the undoped cell with carriers in a uniform background in VASP (216 atoms): 2,939 s on 32 vCPUs (AMD EPYC).", "LAK bands of the doped cell in VASP (216 atoms): 5,187 s on 32 vCPUs (AMD EPYC).", "LAK bands of the undoped cell in VASP (216 atoms): 3,321 s on 32 vCPUs (AMD EPYC).", "LAK bands of the undoped cell with carriers in a uniform background in VASP (216 atoms): 5,214 s on 32 vCPUs (AMD EPYC).", "r²SCAN stress of the doped cell in VASP (216 atoms): 4,053 s on 32 vCPUs (AMD EPYC).", "r²SCAN stress of the undoped cell in VASP (216 atoms): 3,631 s on 32 vCPUs (AMD EPYC)."]}